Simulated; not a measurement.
{"formula": "Na3Pr(BO3)2", "space_group": "P2_1/c", "property": "band gap", "method": {"name": "HSE06, without phonons or spin–orbit coupling", "program": "our DFT code", "known_error": "In our tests on crystals other than halides to which it gave 4 to 6 eV, HSE06 missed 14 measured band gaps by 0.4 eV on average, nearly always too narrow, and 28 edges of absorption by as much, either way."}, "notes": ["Real 4f levels can lie within the gap, and absorb light below it.", "The remaining notes are on the crystal's structure and ground state.", "Pr is calculated as trivalent, with its 4f electrons held in the core, so their moment and levels are left out. Its PAW file is pslibrary's, regenerated with an added f projector that was set by agreement with VASP.", "Pr's filled 4f level can really lie above the anions' bands, and narrow the gap greatly. Pr₂O₃'s measured optical gap is 3.9 eV (quoted by Boust et al., arXiv:2110.00400), while in our test HSE06 gave 5.3 with Pr's 4f shell frozen."], "values": {"band_gap_eV": 5.6, "gap_type": "direct", "valence_top_at": "Γ", "conduction_bottom_at": "Γ", "least_direct_gap_eV": 5.6}, "structure": {"cell": {"a": 6.667, "b": 8.786, "c": 12.099, "beta": 122.75}, "sites": [["Na", "4e", 0.0804, 0.1845, 0.1057], ["Na", "4e", 0.0799, 0.0617, 0.3889], ["Na", "4e", 0.3221, 0.7318, 0.842], ["Pr", "4e", 0.4854, 0.616, 0.6437], ["B", "4e", 0.0827, 0.1007, 0.8612], ["B", "4e", 0.3634, 0.5656, 0.1219], ["O", "4e", 0.1104, 0.6023, 0.6283], ["O", "4e", 0.1223, 0.2166, 0.798], ["O", "4e", 0.2448, 0.5206, 0.41], ["O", "4e", 0.2919, 0.083, 0.6146], ["O", "4e", 0.3082, 0.6497, 0.0133], ["O", "4e", 0.4881, 0.6348, 0.2456]], "relaxed_in": "r²SCAN", "starting_structure": "a measured one from the Crystallography Open Database"}, "ground_state": {"method": "r²SCAN", "program": "our DFT code", "energy_above_hull_meV_per_atom": 0, "band_gap_eV": 4.51, "magnetic_order_without_4f_moments": "none"}, "run_times": {"this_property": ["Our DFT code, HSE06 single point with band energies (48 atoms, 12 k-points, bands at 6 k-points): 8.3 min on 16 vCPUs (AMD EPYC)."]}}